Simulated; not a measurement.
{"series": "Core levels of the products of the adsorption of fluorinating gases on hydroxylated monoclinic HfO₂(-111), with 2.3 terminal OH and 2.3 bridging OH per nm²", "what_changes": "the gas", "about": "These values are gathered from the members' own records, and the series may have further members that aren't given here. A pair of members is compared in the methods that have both. The methods disagree on it if two put it in opposite orders, each by more than any stated margin, and it's otherwise too close to tell if one is within that margin. Signs are counted likewise. A percentage is null where the mean size is within the margin. Agreement between methods doesn't show that they're right.", "quantities": [{"quantity": "F 1s binding energy from the clean face's vacuum level, in eV", "methods_and_checks": ["Plane-wave PAW DFT in VASP 6.6.1, as the difference of total energies with and without a core hole, corrected on a surface for the hole's periodic images. Each functional takes the same structure, which r²SCAN+rVV10 in our DFT code relaxed, mostly from a learned potential's proposal. Each element's binding energies are tied to one measured line, so the functionals' agreement on their size shows little, and it's their changes between members that test them. The runs have a frozen core, and on our test molecules r²SCAN's 2p shifts of Al, Si, P and S were on average 6 to 7% larger than all-electron PySCF's, by up to 0.6 eV, and some metals' were off by as large a share or more. A small shift whose initial- and final-state parts nearly cancel can be off by a larger one. A member with unlike atoms of an element gives the sort that its note names. Unless the quantity names an element, that atom can be of another element from one member to the next, as the one that binds comes first. Outside metals each face has its own zero, its vacuum level, so a change of binding energy between faces includes that of their potentials, and spectra wouldn't show it as it stands. Members can differ in their site and coverage, and their own records have the known errors."], "members": [{"member": "HF", "note": "1s of F, bonded to Hf of the surface; its sort is unchecked against measurements", "r²SCAN": 689.46, "HSE06": 689.39, "PBEsol": 689.49}, {"member": "F2", "note": "1s of F, bonded to Hf of the surface; its sort is unchecked against measurements", "r²SCAN": 689.19, "HSE06": 689.11, "PBEsol": 689.25}, {"member": "NF3", "note": "1s of F, bonded to 3 Hf of the surface; its sort is unchecked against measurements", "r²SCAN": 690.66, "HSE06": 690.6, "PBEsol": 690.55}, {"member": "SF4", "note": "1s of F, bonded to Hf of the surface; its sort is unchecked against measurements", "r²SCAN": 688.83, "HSE06": 688.74, "PBEsol": 688.87}, {"member": "ClF3", "note": "1s of F, bonded to 2 Hf of the surface; its sort is unchecked against measurements", "r²SCAN": 689.88, "HSE06": 689.82, "PBEsol": 689.84}, {"member": "XeF2", "note": "1s of F, bonded to Hf of the surface; the mean of 1 at 688.70 and 1 at 689.72 in r²SCAN; its sort is unchecked against measurements", "r²SCAN": 689.21, "HSE06": 689.13, "PBEsol": 689.26}], "agreement": {"margin": 0.1, "all methods": {"on_each_member's_sign": {"agree": 6, "disagree": 0}, "on_each_pair's_order": {"agree": 14, "disagree": 0, "too_close_to_tell": 1}}, "HSE06 against r²SCAN": {"on_each_member's_sign": {"agree": 6, "disagree": 0}, "on_each_pair's_order": {"agree": 14, "disagree": 0, "too_close_to_tell": 1}, "mean_difference": -0.0733, "mean_absolute_difference_as_percent_of_the_mean_size": 0.0, "mean_absolute_difference_in_changes_between_members_as_percent_of_their_mean_size": 1.9}, "PBEsol against r²SCAN": {"on_each_member's_sign": {"agree": 6, "disagree": 0}, "on_each_pair's_order": {"agree": 14, "disagree": 0, "too_close_to_tell": 1}, "mean_difference": 0.005, "mean_absolute_difference_as_percent_of_the_mean_size": 0.0, "mean_absolute_difference_in_changes_between_members_as_percent_of_their_mean_size": 9.9}}}, {"quantity": "shift of the named atom's line from the free molecule's, in eV", "methods_and_checks": ["Plane-wave PAW DFT in VASP 6.6.1, as the difference of total energies with and without a core hole, corrected on a surface for the hole's periodic images. Each functional takes the same structure, which r²SCAN+rVV10 in our DFT code relaxed, mostly from a learned potential's proposal. Each element's binding energies are tied to one measured line, so the functionals' agreement on their size shows little, and it's their changes between members that test them. The runs have a frozen core, and on our test molecules r²SCAN's 2p shifts of Al, Si, P and S were on average 6 to 7% larger than all-electron PySCF's, by up to 0.6 eV, and some metals' were off by as large a share or more. A small shift whose initial- and final-state parts nearly cancel can be off by a larger one. A member with unlike atoms of an element gives the sort that its note names. Unless the quantity names an element, that atom can be of another element from one member to the next, as the one that binds comes first. Outside metals each face has its own zero, its vacuum level, so a change of binding energy between faces includes that of their potentials, and spectra wouldn't show it as it stands. Members can differ in their site and coverage, and their own records have the known errors."], "members": [{"member": "HF", "note": "1s of F, bonded to Hf of the surface; counted from free HF's F bonded to H; its sort is unchecked against measurements", "r²SCAN": -4.84, "HSE06": -4.92, "PBEsol": -4.82}, {"member": "F2", "note": "1s of F, bonded to Hf of the surface; counted from free F2's F bonded to F; its sort is unchecked against measurements", "r²SCAN": -7.56, "HSE06": -7.62, "PBEsol": -7.6}, {"member": "NF3", "note": "1s of F, bonded to 3 Hf of the surface; counted from free NF3's F bonded to N; its sort is unchecked against measurements", "r²SCAN": -4.13, "HSE06": -4.25, "PBEsol": -4.22}, {"member": "SF4", "note": "2p3/2 of S in F3S, bonded to 3 F, and to O of the surface; counted from free SF4's S bonded to 4 F; its own record has a doubt; its sort is unchecked against measurements. Its energy was slow to settle, probably as electrons drifted into a level that the hole pulls down, so every functional's value may include some or all of that transfer.", "r²SCAN": -3.13, "HSE06": -3.03, "PBEsol": -3.14}, {"member": "ClF3", "note": "1s of F, bonded to 2 Hf of the surface; counted from free ClF3's F bonded to Cl (the mean of 3 such atoms, at 693.16 eV in r²SCAN, which lie from 692.35 to 694.77); its sort is unchecked against measurements", "r²SCAN": -3.29, "HSE06": -3.29, "PBEsol": -3.33}, {"member": "XeF2", "note": "3d5/2 of Xe, bonded to Hf of the surface; counted from free XeF2's Xe bonded to 2 F; its sort is unchecked against measurements", "r²SCAN": -3.93, "HSE06": -4.17, "PBEsol": -3.86}], "agreement": {"margin": 0.1, "all methods": {"on_each_member's_sign": {"agree": 6, "disagree": 0}, "on_each_pair's_order": {"agree": 14, "disagree": 0, "too_close_to_tell": 1}}, "HSE06 against r²SCAN": {"on_each_member's_sign": {"agree": 6, "disagree": 0}, "on_each_pair's_order": {"agree": 14, "disagree": 0, "too_close_to_tell": 1}, "mean_difference": -0.0667, "mean_absolute_difference_as_percent_of_the_mean_size": 2.2, "mean_absolute_difference_in_changes_between_members_as_percent_of_their_mean_size": 7.7}, "PBEsol against r²SCAN": {"on_each_member's_sign": {"agree": 6, "disagree": 0}, "on_each_pair's_order": {"agree": 15, "disagree": 0}, "mean_difference": -0.015, "mean_absolute_difference_as_percent_of_the_mean_size": 1.0, "mean_absolute_difference_in_changes_between_members_as_percent_of_their_mean_size": 3.7}}}, {"quantity": "shift from the substrate's own line, of a surface atom that the species has changed, in eV", "methods_and_checks": ["Plane-wave PAW DFT in VASP 6.6.1, as the difference of total energies with and without a core hole, corrected on a surface for the hole's periodic images. Each functional takes the same structure, which r²SCAN+rVV10 in our DFT code relaxed, mostly from a learned potential's proposal. Each element's binding energies are tied to one measured line, so the functionals' agreement on their size shows little, and it's their changes between members that test them. The runs have a frozen core, and on our test molecules r²SCAN's 2p shifts of Al, Si, P and S were on average 6 to 7% larger than all-electron PySCF's, by up to 0.6 eV, and some metals' were off by as large a share or more. A small shift whose initial- and final-state parts nearly cancel can be off by a larger one. A member with unlike atoms of an element gives the sort that its note names. Unless the quantity names an element, that atom can be of another element from one member to the next, as the one that binds comes first. Outside metals each face has its own zero, its vacuum level, so a change of binding energy between faces includes that of their potentials, and spectra wouldn't show it as it stands. Members can differ in their site and coverage, and their own records have the known errors."], "members": [{"member": "HF", "note": "4f7/2 of surface Hf bonded to 6 O, and to F of the species; its sort is unchecked against measurements", "r²SCAN": 0.15, "HSE06": 0.16, "PBEsol": 0.14}, {"member": "F2", "note": "4f7/2 of surface Hf bonded to 6 O, and to F of the species; its sort is unchecked against measurements", "r²SCAN": 0.1, "HSE06": 0.11, "PBEsol": 0.1}, {"member": "NF3", "note": "4f7/2 of surface Hf bonded to 6 O, and to F of the species; the mean of 2 at 0.04 and 1 at 0.53 in r²SCAN; its sort is unchecked against measurements", "r²SCAN": 0.2, "HSE06": 0.22, "PBEsol": 0.2}, {"member": "SF4", "note": "4f7/2 of surface Hf bonded to 6 O, and to F of the species; its sort is unchecked against measurements", "r²SCAN": 0.05, "HSE06": 0.06, "PBEsol": 0.05}, {"member": "ClF3", "note": "4f7/2 of surface Hf bonded to 6 O, and to F of the species; its sort is unchecked against measurements", "r²SCAN": 0.18, "HSE06": 0.18, "PBEsol": 0.17}, {"member": "XeF2", "note": "4f7/2 of surface Hf bonded to 6 O, and to F of the species; its sort is unchecked against measurements", "r²SCAN": 0.03, "HSE06": 0.03, "PBEsol": 0.03}], "agreement": {"margin": 0.1, "all methods": {"on_each_member's_sign": {"agree": 3, "disagree": 0, "too_close_to_tell": 3}, "on_each_pair's_order": {"agree": 5, "disagree": 0, "too_close_to_tell": 10}}, "HSE06 against r²SCAN": {"on_each_member's_sign": {"agree": 3, "disagree": 0, "too_close_to_tell": 3}, "on_each_pair's_order": {"agree": 5, "disagree": 0, "too_close_to_tell": 10}, "mean_difference": 0.00833, "mean_absolute_difference_as_percent_of_the_mean_size": 7.0, "mean_absolute_difference_in_changes_between_members_as_percent_of_their_mean_size": null}, "PBEsol against r²SCAN": {"on_each_member's_sign": {"agree": 3, "disagree": 0, "too_close_to_tell": 3}, "on_each_pair's_order": {"agree": 5, "disagree": 0, "too_close_to_tell": 10}, "mean_difference": -0.00333, "mean_absolute_difference_as_percent_of_the_mean_size": 2.8, "mean_absolute_difference_in_changes_between_members_as_percent_of_their_mean_size": null}}}]}